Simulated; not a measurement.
{"formula": "CdMn7O12", "space_group": "Im-3", "property": "orbital make-up of the electronic states", "method": {"name": "r²SCAN+U (U = 1.7 eV on Mn), with Löwdin's projections of the states", "program": "our DFT code", "known_error": "In our tests on eleven compounds of Cr to Ni, VASP's U, which acts on other orbitals than our DFT code's, gave the d states 1 to 9 points more of the valence edge, in one made the lowest empty state another band's, and moved the d states' centre up by up to 0.4 eV and the anion's p down by up to 0.6 in the five where those were compared, while another choice of orbitals often changes a share by 10 to 60% of itself."}, "notes": ["Our DFT code projects the states on free atoms' orbitals, made orthogonal by Löwdin's method, and our own script averages over energy, so counts and shares are approximate.", "A shell's centre is the mean energy of the middle 80% of its filled states, over all its element's atoms, and its marks are the means around their 10% and 90% points. Its count includes its share of the bonds, so a formally empty shell has one too.", "What a shell has below the lowest energy that is counted, as in the 2s bands of N, O and F, is left out, so its count can be short.", "In our tests against measurement (in arXiv:1505.05245 and arXiv:2007.11150), r²SCAN put the d states of Zn and Cd 1.6 to 3.2 eV too high.", "Energies are from the Fermi level, and states are counted down to −12 eV, or −17 for Cd 4d. A shell may have gaps between its marks, so its centre is a mean and needn't be a level. Weight in a distant band can pull a mark far out, and the centre too.", "The U lowers the filled states of the shell that it acts on and raises the empty ones, so these figures depend on its size.", "Densities of states are of both spins, and are converged to about 5%, except beside narrow peaks and in dips. Those at the Fermi level are averaged over about 0.1 eV, so beside a steep edge they take in its tail.", "The rest of the states lies in shells that aren't named, such as most elements' outer s, or in no orbital, as between the atoms. Most metals' empty p shells aren't projected on, so their neighbours' counts and shares take in part of that weight.", "The remaining notes are on the crystal's structure and ground state.", "r²SCAN+U can choose the wrong magnetic order, or give one to a crystal that really has none."], "caution": "The crystal's structure or ground state is in some doubt; see the notes after the results.", "values": {"filled_shells": {"Cd 4d": {"electrons_per_atom": 10.0, "centre_eV": -8.6, "lower_mark_eV": -8.7, "upper_mark_eV": -7.7}, "Mn 3d": {"electrons_per_atom": 4.9, "centre_eV": -4.69, "lower_mark_eV": -6.9, "upper_mark_eV": -2.1}, "O 2p": {"electrons_per_atom": 5.1, "centre_eV": -4.39, "lower_mark_eV": -6.9, "upper_mark_eV": -2.0}}, "states_at_the_fermi_level_per_eV_per_atom": 0.12, "mean_states_per_eV_per_atom_in_ranges_from_the_fermi_level": {"−1.5 to 0 eV": 0.11, "−0.3 to 0 eV": 0.14, "0 to 0.3 eV": 0.12, "0 to 1.5 eV": 0.17}, "shares_at_the_fermi_level_percent": {"Mn 3d": 53, "O 2p": 39, "the rest": 8}, "states_at_the_fermi_level_per_eV_per_atom_of_its_element": {"Cd 4d": 0.0, "Mn 3d": 0.18, "O 2p": 0.08}}, "structure": {"cell": {"a": 7.386}, "sites": [["Cd", "2a", 0, 0, 0], ["Mn", "6b", 0, 0.5, 0.5], ["Mn", "8c", 0.25, 0.25, 0.25], ["O", "24g", 0, 0.1786, 0.3097]], "relaxed_in": "r²SCAN+U (U = 1.7 eV on Mn)", "starting_structure": "a calculated one from the Materials Project"}, "ground_state": {"method": "r²SCAN+U", "program": "our DFT code", "energy_above_hull_meV_per_atom": 30, "magnetic_order": "ferromagnetic", "kind_of_order_is_decided_in_this_method": false}, "notes_on_the_results": {"notes": ["Within 1.5 eV of the Fermi level the density of states, per eV and atom and averaged over about 0.1 eV, is highest (0.33) at +1.45 eV. Unaveraged, it is under 0.002, as in a gap or a very light band, from about −1.32 to −0.97 eV.", "The remaining notes are on the crystal's structure and ground state.", "The Mn ions lie on a symmetry axis and, by a rough count from the net moment, may have their d level partly filled, and no run started from a Jahn–Teller distortion that alternates from ion to ion. So r²SCAN+U could have missed a gap that needs such a distortion, or an order of the orbitals or charges.", "The electrons with a U may settle in several states, and this is the lowest that a search found in this cell.", "The ground state's Fermi level lies about 1.0 eV above a gap of about 0.4 eV, with 3 electrons between them for every 20 atoms.", "The crystal comes out as a metal with its U, which suits insulators: a U favours moments, and an order of charges or orbitals that would open a gap can be missed."]}, "run_times": {"this_property": ["Our DFT code, r²SCAN+U single point with density of states (20 atoms, 7×7×7 k-mesh, 13×13×13 k-mesh for the density of states, spin-polarised): 56 s on 16 vCPUs (AMD EPYC)."]}}